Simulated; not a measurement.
{"subject": "A step of wet etching: the Ge–O bond of Ge(OH)₃–OGe(OH)₃, attacked in water by HF, with 2 further water molecules", "context": "The cluster is a free molecule that stands for one site of GeO₂, with no lattice to hold it. The etchant is met in dilute HF. Clusters and etchants are crossed systematically, so this needn't be a workable etch, and one step's rate isn't a film's etch rate.", "cluster_smiles": "[OH][Ge]([OH])([OH])[O:2][Ge:1]([OH])([OH])[OH]", "etchant_smiles": "[FH:3]", "numbered_atoms": "1 is the centre, 2 leaves it, and 3 or an atom like it attacks. Protons on N, O, S and halogens are free to move, so the names are of the starting forms.", "total_charge": 0, "method": {"search": "A learned potential (OrbMol-v2), with a correction for the solvent that we fitted to DFT, searched at random for the complexes, intermediates and saddles, with protons passing directly or by way of the other molecules. It kept only paths on which the named etchant breaks the named bond, though a water may bind the centre too, and which leave the cluster's other bonds whole. So an attack by another of the molecules, on another bond or on a capping group may be faster. Most of that search ran on a quicker network that we taught to copy the potential, which then refined the lowest. All structures are closed shells, so no path by way of radicals, or of the solid's own electrons and holes, was searched.", "structures_and_vibrations": "B3LYP-D4 in PySCF, in a C-PCM continuum of water with SMD's radii (but at least 2 Å for metals), then converged the lowest candidates, followed each saddle downhill to both its ends by relaxations in short steps, and gave the vibrations, by differences of its forces. Its basis is def2-SVP on H to F, and def2-TZVP on heavier atoms without the main groups' f functions, with diffuse functions on N, chalcogens and halogens. Every structure, vibration and energy here is from DFT or beyond. ", "energies": "Final energies are single points by PySCF, in the def2-TZVPD basis with density fitting, in SMD's continuum of water at 25 °C, with SMD18's radii for Br and I and at least 2 Å for each metal. Elements past Kr have def2's scalar-relativistic core potentials, and there is no other relativity, no spin–orbit coupling and no counterpoise correction. The second continuum is C-PCM, with 1.2 times the van der Waals radii (1.32 Å for H, and at least 2.4 Å for metals) and no surface tensions. The values in a vacuum are on the same structures. There most ions with two or more negative charges don't bind their last electrons, which only the basis holds in. CCSD(T) is a composite estimate of its basis limit in a vacuum, with ωB97M-V's solvation energy added: Hartree–Fock in quadruple zeta, MP2's correlation extrapolated from triple and quadruple zeta (both by PySCF), and Psi4's DLPNO-CCSD(T) less its local MP2 in triple zeta, with its normal cut-offs, but for a tight one on pairs and looser ones on triples. The bases are jun-cc-pV(n+d)Z for H, B to F and Al to Cl, cc-pwCVnZ for the d block, and aug-cc-pwCVnZ less its highest diffuse shell for the heavier p block, with core potentials from Cu on. The d block's outer cores and the heavier p block's d shells are correlated, and other cores are frozen. On 14 small reactions of ours, the local approximation was 0.014 eV (0.6% of their mean size) from canonical CCSD(T) on average, and at most 0.04 eV (3%), and bound every complex a little too weakly.", "charges_and_bond_orders": "Charges, Wiberg's bond orders (both in intrinsic atomic orbitals) and frontier levels are ωB97M-V's in SMD. Atoms are numbered by their lines in that point's own structure, and angles are in degrees.", "free_energies": "A free energy adds to each method's energy the zero-point and thermal terms of a rigid rotor and harmonic oscillator, with Grimme's free-rotor entropy for soft modes, at 1 mol/L. Each state is the lowest arrangement that was found for it, with no symmetry number or entropy of conformers, so values are for one bond. Changes of conformer and of hydrogen bonds, the moves of protons away from an intermediate's centre or within the reactants' and products' complexes, and a metal's uptake of water are all taken to be fast.", "barriers_and_rates": "The barrier is the largest rise in free energy along the path, from the separate reactants, their complex, or any intermediate that is reached before that rise's top. B3LYP-D4, with estimated thermal terms, judges which minima off the path are so reached. But where such a minimum seemed deep enough to raise the barrier, and its way in lay within about 30 kJ/mol of that top, ωB97M-V at 25 °C settles it for all methods. Every method's barrier is along the path that is lowest by ωB97M-V, which needn't be its own lowest. Rates are Eyring's, with no tunnelling or recrossing. The continuum is that of pure water at 25 °C at every temperature, which is a rough stand-in for a hot or concentrated bath, and its own entropy is counted in the energy. Bringing molecules together costs a gas's entropy here, so a barrier from the separate reactants probably grows too fast with temperature, by roughly 15 kJ/mol in 100 K, and these rates give no reliable activation energy."}, "known_errors": "These calculations missed their check against measurements, in every method. On 31 measured rates of molecules in water, ωB97M-V's barriers are 13 kJ/mol (17%) off on average, which is over a hundredfold in rate. It orders 49 of 53 clearly different pairs of molecules' rates rightly, but its differences are about as far off as the measured ones are large. Against 19 etch rates of Si, Ge and their compounds, each taken as one site's barrier, it's 27 kJ/mol (30%) off, and orders only 16 of 21 clear pairs rightly, so it doesn't predict selectivities. Its 22 activation energies are 30 kJ/mol (51%) too low on average. No molecule tested an oxidation, fluoride's attack on Si, or any bond of Si or Ge but Si–O, and nothing tested HfO₂, ZrO₂, a low-k film or any III–V compound but AlN. In our own tests, three new searches in place of the one, with an earlier and less thorough way of following them up, moved 102 barriers by 4 kJ/mol (6%) on average, 13 of them by over 10, and by at most 26. Converging and vibrating the structures again in a triple-zeta basis on every atom moved 21 smaller cases' barriers by 1.2 kJ/mol (1.4%) on average, and by at most 4. The forces leave out the grid's response. Adding it, on a finer grid, moved 34 structures' free energies by 0.3 kJ/mol on average (0.4% of a typical barrier), and by at most 3.", "separate_reactants": {"about": "The zero of every level is the cluster alone at 1 mol/L, and the etchant together with its waters at 1 mol/L, each in the continuum.", "cluster": {"centre": "Ge6", "centre's_charge": 1.8, "centre's_neighbours": [{"atoms": "Ge6–O5", "group": "O(Ge), which leaves", "length_ang": 1.78, "bond_order": 0.73, "charge": -0.94, "hydrogen_bonds_accepted": 0}, {"atoms": "Ge6–O7", "group": "OH", "length_ang": 1.769, "bond_order": 0.79, "charge": -0.87, "hydrogen_bonds_accepted": 0, "angle_from_the_leaving_atom": 110}, {"atoms": "Ge6–O8", "group": "OH", "length_ang": 1.774, "bond_order": 0.78, "charge": -0.88, "hydrogen_bonds_accepted": 0, "angle_from_the_leaving_atom": 110}, {"atoms": "Ge6–O9", "group": "OH", "length_ang": 1.768, "bond_order": 0.79, "charge": -0.87, "hydrogen_bonds_accepted": 0, "angle_from_the_leaving_atom": 111}], "highest_filled_eV": -11.494, "lowest_empty_eV": 0.254}, "etchant_with_its_waters": {"molecules": "HF + 2 H₂O", "highest_filled_eV": -11.916}}, "mechanism": "associative: the centre takes a new group, and the bond breaks afterwards", "lowest_path_found": [{"point": "the reactants' complex", "molecules": "Ge₂H₆O₇ + HF + 2 H₂O", "free_energy_at_25_C_kJ_per_mol": {"ωB97M-V": 14.3, "PBE0-D3(BJ)": 9.5, "r²SCAN-D4": 2.2, "LC-ωPBE-D3(BJ)": 17.5, "ωB97M-V in C-PCM": 27.6}, "energy_without_thermal_terms_by_ωB97M-V_kJ_per_mol": -53.9, "centre": "Ge6", "centre's_charge": 1.79, "centre's_neighbours": [{"atoms": "Ge6–O5", "group": "O(Ge), which leaves", "length_ang": 1.774, "bond_order": 0.74, "charge": -0.93, "hydrogen_bonds_accepted": 0}, {"atoms": "Ge6–O7", "group": "OH", "length_ang": 1.768, "bond_order": 0.79, "charge": -0.88, "hydrogen_bonds_accepted": 0, "angle_from_the_leaving_atom": 113}, {"atoms": "Ge6–O8", "group": "OH", "length_ang": 1.767, "bond_order": 0.8, "charge": -0.86, "hydrogen_bonds_accepted": 0, "angle_from_the_leaving_atom": 103}, {"atoms": "Ge6–O9", "group": "OH", "length_ang": 1.782, "bond_order": 0.75, "charge": -0.85, "hydrogen_bonds_accepted": 1, "angle_from_the_leaving_atom": 110}]}, {"point": "saddle 1", "what": "Between the two ends of its descents, Ge6–F10 forms and H23 moves from F10 to O12.", "unstable_mode_per_cm": "176i", "that_mode_mostly_changes": ["Ge6–F10", "F10–H23", "O12–H23"], "free_energy_at_25_C_kJ_per_mol": {"ωB97M-V": 40.3, "PBE0-D3(BJ)": 40.3, "r²SCAN-D4": 27.9, "LC-ωPBE-D3(BJ)": 46.5, "ωB97M-V in C-PCM": 47.9}, "energy_without_thermal_terms_by_ωB97M-V_kJ_per_mol": -31.8, "centre": "Ge6", "centre's_charge": 1.77, "centre's_neighbours": [{"atoms": "Ge6–O5", "group": "O(Ge), which leaves", "length_ang": 1.775, "bond_order": 0.72, "charge": -0.93, "hydrogen_bonds_accepted": 0}, {"atoms": "Ge6–O7", "group": "OH", "length_ang": 1.802, "bond_order": 0.72, "charge": -0.9, "hydrogen_bonds_accepted": 0, "angle_from_the_leaving_atom": 104}, {"atoms": "Ge6–O8", "group": "OH", "length_ang": 1.772, "bond_order": 0.79, "charge": -0.86, "hydrogen_bonds_accepted": 0, "angle_from_the_leaving_atom": 115}, {"atoms": "Ge6–O9", "group": "OH", "length_ang": 1.798, "bond_order": 0.71, "charge": -0.83, "hydrogen_bonds_accepted": 1, "angle_from_the_leaving_atom": 116}, {"atoms": "Ge6–F10", "group": "F", "length_ang": 2.363, "bond_order": 0.17, "charge": -0.61, "hydrogen_bonds_accepted": 1, "angle_from_the_leaving_atom": 82}], "other_changing_bonds": [{"atoms": "F10–H23", "length_ang": 1.19, "bond_order": 0.36}, {"atoms": "O12–H23", "length_ang": 1.163, "bond_order": 0.46}]}, {"point": "intermediate 1", "what": "an adduct", "molecules": "Ge₂H₆O₇F⁻ + H₃O⁺ + H₂O", "free_energy_at_25_C_kJ_per_mol": {"ωB97M-V": 24.9, "PBE0-D3(BJ)": 24.8, "r²SCAN-D4": 10.4, "LC-ωPBE-D3(BJ)": 30.6, "ωB97M-V in C-PCM": 30.6}, "energy_without_thermal_terms_by_ωB97M-V_kJ_per_mol": -54.1, "centre": "Ge6", "centre's_charge": 1.77, "centre's_neighbours": [{"atoms": "Ge6–O5", "group": "O(Ge), which leaves", "length_ang": 1.862, "bond_order": 0.58, "charge": -0.96, "hydrogen_bonds_accepted": 0}, {"atoms": "Ge6–O7", "group": "OH", "length_ang": 1.816, "bond_order": 0.69, "charge": -0.85, "hydrogen_bonds_accepted": 1, "angle_from_the_leaving_atom": 92}, {"atoms": "Ge6–O8", "group": "OH", "length_ang": 1.83, "bond_order": 0.65, "charge": -0.82, "hydrogen_bonds_accepted": 1, "angle_from_the_leaving_atom": 92}, {"atoms": "Ge6–O9", "group": "OH", "length_ang": 1.797, "bond_order": 0.74, "charge": -0.88, "hydrogen_bonds_accepted": 0, "angle_from_the_leaving_atom": 90}, {"atoms": "Ge6–F10", "group": "F", "length_ang": 1.884, "bond_order": 0.47, "charge": -0.66, "hydrogen_bonds_accepted": 0, "angle_from_the_leaving_atom": 179}]}, {"point": "saddle 2", "what": "Between the two ends of its descents, H19 moves from O11 to O5.", "unstable_mode_per_cm": "491i", "that_mode_mostly_changes": ["O5–H19", "O11–H19"], "free_energy_at_25_C_kJ_per_mol": {"ωB97M-V": 19.2, "PBE0-D3(BJ)": 20.1, "r²SCAN-D4": 3.9, "LC-ωPBE-D3(BJ)": 24.0, "ωB97M-V in C-PCM": 19.5}, "energy_without_thermal_terms_by_ωB97M-V_kJ_per_mol": -48.7, "note": "By ωB97M-V, with the thermal terms, it lies under a neighbouring minimum, and so is no barrier from that side.", "centre": "Ge6", "centre's_charge": 1.77, "centre's_neighbours": [{"atoms": "Ge6–O5", "group": "O(Ge), which leaves", "length_ang": 1.947, "bond_order": 0.47, "charge": -0.87, "hydrogen_bonds_accepted": 1}, {"atoms": "Ge6–O7", "group": "OH", "length_ang": 1.803, "bond_order": 0.71, "charge": -0.85, "hydrogen_bonds_accepted": 1, "angle_from_the_leaving_atom": 88}, {"atoms": "Ge6–O8", "group": "OH", "length_ang": 1.789, "bond_order": 0.75, "charge": -0.87, "hydrogen_bonds_accepted": 0, "angle_from_the_leaving_atom": 88}, {"atoms": "Ge6–O9", "group": "OH", "length_ang": 1.819, "bond_order": 0.68, "charge": -0.83, "hydrogen_bonds_accepted": 2, "angle_from_the_leaving_atom": 88}, {"atoms": "Ge6–F10", "group": "F", "length_ang": 1.853, "bond_order": 0.5, "charge": -0.64, "hydrogen_bonds_accepted": 0, "angle_from_the_leaving_atom": 179}], "other_changing_bonds": [{"atoms": "O5–H19", "length_ang": 1.247, "bond_order": 0.38}, {"atoms": "O11–H19", "length_ang": 1.174, "bond_order": 0.45}]}, {"point": "intermediate 2", "what": "an adduct", "molecules": "Ge₂H₇O₇F + 2 H₂O", "free_energy_at_25_C_kJ_per_mol": {"ωB97M-V": 12.1, "PBE0-D3(BJ)": 16.7, "r²SCAN-D4": 3.6, "LC-ωPBE-D3(BJ)": 20.5, "ωB97M-V in C-PCM": 10.5}, "energy_without_thermal_terms_by_ωB97M-V_kJ_per_mol": -60.1, "centre": "Ge6", "centre's_charge": 1.79, "centre's_neighbours": [{"atoms": "Ge6–O5", "group": "OH(Ge), which leaves", "length_ang": 2.014, "bond_order": 0.39, "charge": -0.8, "hydrogen_bonds_accepted": 0}, {"atoms": "Ge6–O7", "group": "OH", "length_ang": 1.785, "bond_order": 0.76, "charge": -0.87, "hydrogen_bonds_accepted": 0, "angle_from_the_leaving_atom": 85}, {"atoms": "Ge6–O8", "group": "OH", "length_ang": 1.797, "bond_order": 0.71, "charge": -0.84, "hydrogen_bonds_accepted": 1, "angle_from_the_leaving_atom": 87}, {"atoms": "Ge6–O9", "group": "OH", "length_ang": 1.796, "bond_order": 0.72, "charge": -0.84, "hydrogen_bonds_accepted": 1, "angle_from_the_leaving_atom": 86}, {"atoms": "Ge6–F10", "group": "F", "length_ang": 1.837, "bond_order": 0.52, "charge": -0.63, "hydrogen_bonds_accepted": 0, "angle_from_the_leaving_atom": 179}], "imaginary_modes_counted_as_real_per_cm": ["13i"]}, {"point": "saddle 3", "what": "Between the two ends of its descents, Ge6–O5 breaks.", "unstable_mode_per_cm": "9i", "that_mode_mostly_changes": ["O5–Ge6"], "free_energy_at_25_C_kJ_per_mol": {"ωB97M-V": 20.2, "PBE0-D3(BJ)": 24.6, "r²SCAN-D4": 15.7, "LC-ωPBE-D3(BJ)": 29.1, "ωB97M-V in C-PCM": 19.0}, "energy_without_thermal_terms_by_ωB97M-V_kJ_per_mol": -50.3, "centre": "Ge6", "centre's_charge": 1.82, "centre's_neighbours": [{"atoms": "Ge6–O5", "group": "OH(Ge), which leaves", "length_ang": 2.494, "bond_order": 0.16, "charge": -0.83, "hydrogen_bonds_accepted": 0}, {"atoms": "Ge6–O7", "group": "OH", "length_ang": 1.78, "bond_order": 0.75, "charge": -0.83, "hydrogen_bonds_accepted": 1, "angle_from_the_leaving_atom": 82}, {"atoms": "Ge6–O8", "group": "OH", "length_ang": 1.769, "bond_order": 0.78, "charge": -0.84, "hydrogen_bonds_accepted": 1, "angle_from_the_leaving_atom": 83}, {"atoms": "Ge6–O9", "group": "OH", "length_ang": 1.768, "bond_order": 0.8, "charge": -0.86, "hydrogen_bonds_accepted": 0, "angle_from_the_leaving_atom": 78}, {"atoms": "Ge6–F10", "group": "F", "length_ang": 1.782, "bond_order": 0.59, "charge": -0.6, "hydrogen_bonds_accepted": 0, "angle_from_the_leaving_atom": 176}]}, {"point": "the products' complex", "molecules": "GeH₄O₄ + GeH₃O₃F + 2 H₂O", "free_energy_at_25_C_kJ_per_mol": {"ωB97M-V": 14.0, "PBE0-D3(BJ)": 10.6, "r²SCAN-D4": 6.6, "LC-ωPBE-D3(BJ)": 19.1, "ωB97M-V in C-PCM": 20.7}, "energy_without_thermal_terms_by_ωB97M-V_kJ_per_mol": -57.5, "centre": "Ge6", "centre's_charge": 1.85, "centre's_neighbours": [{"atoms": "Ge6–O5", "group": "OH(Ge), which leaves", "length_ang": 3.65, "bond_order": 0, "charge": -0.85, "hydrogen_bonds_accepted": 1}, {"atoms": "Ge6–O7", "group": "OH", "length_ang": 1.779, "bond_order": 0.75, "charge": -0.84, "hydrogen_bonds_accepted": 1}, {"atoms": "Ge6–O8", "group": "OH", "length_ang": 1.753, "bond_order": 0.83, "charge": -0.88, "hydrogen_bonds_accepted": 0}, {"atoms": "Ge6–O9", "group": "OH", "length_ang": 1.751, "bond_order": 0.83, "charge": -0.88, "hydrogen_bonds_accepted": 0}, {"atoms": "Ge6–F10", "group": "F", "length_ang": 1.758, "bond_order": 0.63, "charge": -0.57, "hydrogen_bonds_accepted": 0}]}], "barrier": {"at_25_C_kJ_per_mol": {"ωB97M-V": 40.3, "PBE0-D3(BJ)": 40.3, "r²SCAN-D4": 27.9, "LC-ωPBE-D3(BJ)": 46.5, "ωB97M-V in C-PCM": 47.9}, "range_over_the_methods_kJ_per_mol": 20.0, "that_range_as_percent_of_ωB97M-V's_barrier": 50, "by_ωB97M-V_it_runs": "from the separate reactants to saddle 1", "its_parts_by_ωB97M-V_kJ_per_mol": {"energy_in_a_vacuum": -71.5, "the_continuum": 39.7, "zero_point_energy": 11.7, "thermal_enthalpy": -6.8, "minus_T_times_entropy": 67.1}, "the_same_rise_by_the_structures'_B3LYP-D4_kJ_per_mol": 34.8}, "rates": [{"celsius": 25, "barrier_by_ωB97M-V_kJ_per_mol": 40.3, "log10_of_the_rate_per_second_with_1_mol_per_L_of_etchant": {"ωB97M-V": 5.7, "PBE0-D3(BJ)": 5.7, "r²SCAN-D4": 7.9, "LC-ωPBE-D3(BJ)": 4.6, "ωB97M-V in C-PCM": 4.4}, "log10_of_the_dilute_rate_constant_from_the_separate_reactants_by_ωB97M-V_L_per_mol_s": 5.7}, {"celsius": 80, "barrier_by_ωB97M-V_kJ_per_mol": 52.5, "log10_of_the_rate_per_second_with_1_mol_per_L_of_etchant": {"ωB97M-V": 5.1, "PBE0-D3(BJ)": 5.1, "r²SCAN-D4": 6.9, "LC-ωPBE-D3(BJ)": 4.2, "ωB97M-V in C-PCM": 4.0}}], "net_reaction": {"about": "That bond's reaction with the neutral reagent, between separate molecules in the continuum with no explicit water, each at 1 mol/L but for water, which is pure. Against eight measured equilibria, ωB97M-V's net reactions are 28 kJ/mol (109%) too favourable for the four in which HF replaces a borate's OH, and 6 (47%) off on average for the rest. Against the NBS tables (Wagman et al., J. Phys. Chem. Ref. Data 11, Suppl. 2, 1982), ωB97M-V in SMD hydrates a lone HF 14 kJ/mol (43%) too weakly, and a water 4 kJ/mol (16%) too strongly, which by itself makes the side with HF too high.", "smiles": "F + [OH][Ge]([OH])([OH])[O][Ge]([OH])([OH])[OH] >> [OH][Ge]([OH])([OH])[F] + [OH][Ge]([OH])([OH])[OH]", "free_energy_at_25_C_kJ_per_mol": {"ωB97M-V": -29.3, "PBE0-D3(BJ)": -27.7, "r²SCAN-D4": -31.4, "LC-ωPBE-D3(BJ)": -28.6, "CCSD(T)": -25.0, "ωB97M-V in C-PCM": -22.6}, "energy_without_thermal_terms_by_ωB97M-V_kJ_per_mol": -16.0}, "other_saddles_or_held_points": {"about": "These are the structures' own B3LYP-D4 energies, with no thermal terms, above the reactants' complex. None is on the paths above.", "list": [{"between": ["intermediate 1", "an adduct"], "is_a_saddle": true, "energy_kJ_per_mol": 11.3, "changing_bonds_ang": ["O–H 1.52", "O–H 1.24", "O–H 1.03", "O–H 1.18"]}, {"between": ["intermediate 2", "an adduct"], "is_a_saddle": true, "energy_kJ_per_mol": 28.7, "changing_bonds_ang": ["O–H 1.74", "O–H 1.25", "O–H 1.17"]}, {"between": ["the reactants' complex", "an adduct"], "is_a_saddle": true, "energy_kJ_per_mol": 43.1, "changing_bonds_ang": ["Ge–F 2.25", "F–H 1.26", "O–H 1.12"]}, {"between": ["the reactants' complex", "intermediate 2"], "is_a_saddle": true, "energy_kJ_per_mol": 47.9, "changing_bonds_ang": ["Ge–F 2.22", "F–H 1.17", "O–H 1.18"]}, {"between": ["the products' complex", "intermediate 1"], "is_a_saddle": true, "energy_kJ_per_mol": 53.2, "changing_bonds_ang": ["O–Ge 2.03", "O–H 1.31", "O–H 1.13"]}]}, "starts_in_the_search": 10761, "doubts": ["Some of these results are doubtful; see the notes after them."], "series": ["Ge–OGe(OH)₃, with OH or F on the centre, in which what changes is the number of F groups on the centre", "Ge(OH)₃ bound to a bridge or a halogen, in which what changes is the group that leaves", "M(OH)₃–OM(OH)₃, in which what changes is the element M", "Ge(OH)₃–OGe(OH)₃ with each etchant"], "structures_ang": {"the separate cluster": ["O -1.713 0.677 0.645", "Ge -0.489 -0.357 1.429", "O 0.066 0.239 2.997", "O -1.063 -1.975 1.843", "O 0.837 -0.387 0.258", "Ge 0.955 0.186 -1.424", "O 2.352 1.255 -1.607", "O -0.570 0.955 -1.904", "O 1.410 -1.136 -2.508", "H -2.595 0.633 1.051", "H 0.411 1.146 2.950", "H -1.401 -2.460 1.071", "H 2.268 2.072 -1.087", "H -1.192 0.974 -1.143", "H 0.725 -1.821 -2.571"], "the reactants' complex": ["O -1.321 0.859 1.162", "Ge -1.579 0.831 -0.601", "O -2.601 -0.562 -0.975", "O -2.335 2.297 -1.236", "O -0.021 0.785 -1.447", "Ge 1.339 -0.342 -1.282", "O 0.927 -1.983 -1.796", "O 2.553 0.326 -2.378", "O 1.871 -0.422 0.417", "F -1.156 -2.796 -0.136", "O 1.160 1.904 1.695", "O -0.257 -1.622 1.705", "H -0.490 1.345 1.398", "H -2.176 -1.408 -0.708", "H -3.187 2.493 -0.811", "H 0.194 -2.359 -1.258", "H 3.395 -0.158 -2.341", "H 1.747 0.448 0.876", "H -0.745 -2.283 0.752", "H 1.417 2.015 2.625", "H 1.392 2.742 1.264", "H -0.763 -0.769 1.696", "H 0.635 -1.340 1.378"], "saddle 1": ["O -0.225 -0.912 -3.429", "Ge 0.140 -0.142 -1.879", "O 0.287 1.640 -2.021", "O 1.643 -0.914 -1.382", "O -1.201 -0.307 -0.751", "Ge -1.443 -0.983 0.872", "O -1.742 -2.735 0.576", "O -3.026 -0.637 1.589", "O 0.009 -0.998 1.933", "F -1.273 1.296 1.471", "O 2.196 0.308 1.028", "O 0.613 2.368 0.562", "H -1.042 -0.573 -3.830", "H 0.967 1.912 -2.660", "H 1.990 -0.515 -0.546", "H -1.060 -3.125 0.008", "H -3.054 0.294 1.865", "H 0.236 -1.919 2.147", "H 2.980 0.262 1.595", "H 1.477 -0.200 1.485", "H 1.349 1.722 0.779", "H 0.512 2.293 -0.425", "H -0.333 1.864 1.012"], "intermediate 1": ["O -3.604 -0.092 0.003", "Ge -1.842 -0.276 -0.076", "O -1.575 -2.043 0.084", "O -1.188 0.299 -1.639", "O -0.992 0.464 1.251", "Ge 0.640 1.360 1.292", "O 0.343 2.099 -0.339", "O 1.562 -0.217 1.408", "O 0.143 2.184 2.809", "F 2.301 2.246 1.348", "O 0.944 -1.309 -2.433", "O 1.046 -2.230 -0.057", "H -3.897 0.803 -0.239", "H -2.080 -2.578 -0.552", "H -0.604 1.070 -1.417", "H 1.117 2.604 -0.635", "H 2.515 -0.040 1.468", "H 0.865 2.754 3.117", "H 0.053 -2.349 0.060", "H 1.674 -0.723 -2.689", "H 0.169 -0.715 -2.280", "H 1.286 -1.423 0.548", "H 1.123 -1.888 -1.030"], "saddle 2": ["O 1.159 -2.051 0.878", "Ge 0.683 -1.762 -0.807", "O 2.047 -1.622 -1.929", "O -0.332 -3.140 -1.238", "O -0.217 -0.210 -0.850", "Ge 0.618 1.459 -0.292", "O 1.942 1.118 -1.467", "O -0.886 2.291 -0.787", "O 0.766 0.752 1.377", "F 1.420 3.036 0.256", "O -2.472 -0.430 -0.007", "O -1.692 0.039 2.410", "H 1.153 -1.186 1.343", "H 2.287 -0.668 -1.960", "H -0.477 -3.213 -2.196", "H 2.662 1.762 -1.372", "H -0.809 3.242 -0.608", "H 1.261 1.350 1.961", "H -1.399 -0.313 -0.469", "H -2.300 -0.264 0.985", "H -3.035 0.296 -0.326", "H -0.768 0.275 2.147", "H -1.612 -0.762 2.951"], "intermediate 2": ["O -1.117 1.956 2.682", "Ge -1.217 1.277 1.053", "O -2.552 0.135 0.966", "O -1.333 2.630 -0.065", "O 0.335 0.411 0.642", "Ge 1.440 0.455 -1.040", "O 2.715 -0.298 -0.044", "O 0.175 -0.568 -1.803", "O 1.179 2.233 -1.011", "F 2.468 0.519 -2.562", "O -1.600 -2.029 -0.360", "O 0.241 -1.943 1.660", "H -1.303 1.298 3.373", "H -2.307 -0.677 0.447", "H -0.471 2.714 -0.543", "H 3.495 -0.484 -0.592", "H 0.410 -0.785 -2.719", "H 1.558 2.648 -1.803", "H 0.380 -0.516 1.088", "H -0.989 -1.584 -0.999", "H -2.127 -2.662 -0.870", "H -0.421 -2.268 1.007", "H 1.044 -2.462 1.497"], "saddle 3": ["O 2.687 0.799 -2.271", "Ge 1.085 0.304 -1.698", "O 1.118 -1.446 -1.895", "O -0.168 1.161 -2.608", "O 0.778 0.751 0.013", "Ge -1.452 0.911 1.117", "O -1.994 1.043 -0.574", "O -1.097 -0.749 1.613", "O -0.589 2.262 1.861", "F -3.008 1.147 1.952", "O -0.959 -2.540 -0.553", "O 1.630 -0.959 1.936", "H 2.780 1.765 -2.321", "H 0.346 -1.875 -1.431", "H -0.962 1.229 -2.025", "H -2.887 1.422 -0.636", "H -0.147 -0.886 1.848", "H 0.290 2.353 1.454", "H 1.292 0.184 0.642", "H -1.780 -2.493 -1.067", "H -1.099 -1.929 0.205", "H 2.076 -0.659 2.744", "H 2.058 -1.796 1.694"], "the products' complex": ["O 2.095 0.326 -3.069", "Ge 0.800 0.272 -1.856", "O 0.430 -1.449 -1.717", "O -0.531 1.262 -2.473", "O 1.290 0.981 -0.292", "Ge -2.101 1.094 1.052", "O -2.610 1.097 -0.652", "O -2.115 -0.489 1.806", "O -0.659 2.076 1.200", "F -3.323 1.979 1.954", "O 2.289 -0.826 1.504", "O -0.102 -2.021 0.903", "H 2.306 1.233 -3.347", "H 0.177 -1.707 -0.795", "H -1.307 1.239 -1.863", "H -3.247 0.392 -0.862", "H -1.371 -1.072 1.486", "H 0.086 1.708 0.646", "H 1.732 0.334 0.315", "H 3.091 -1.320 1.268", "H 2.462 -0.464 2.388", "H -0.154 -2.955 1.156", "H 0.763 -1.691 1.247"]}, "notes_on_the_results": {"doubts": ["For saddle 3: the surface is so flat that the vibrations don't confirm it as a saddle."]}, "run_times": ["search by a learned potential (OrbMol-v2) plus a model of solvation, 3 runs (8 to 23 atoms): 125 to 1,175 s each on 16 vCPUs (AMD EPYC, Intel Xeon).", "convergence of saddles, with the descents to their ends, by B3LYP-D4 in C-PCM water, in PySCF, 8 runs (23 atoms): 299 to 950 s each on 8 vCPUs (AMD EPYC).", "relaxation of the lowest candidates by B3LYP-D4 in C-PCM water, in PySCF, 6 runs (15 to 23 atoms): 366 to 637 s each on 8 vCPUs (AMD EPYC, Intel Xeon).", "vibrations by B3LYP-D4 in C-PCM water, in PySCF, 8 runs (15 to 23 atoms): 256 to 1,046 s each on 16 vCPUs (AMD EPYC, Intel Xeon).", "def2-TZVPD single points in PySCF, in four functionals in SMD water, and in ωB97M-V also in C-PCM and a vacuum, 11 runs (23 atoms): 410 to 840 s each on 8 vCPUs (AMD EPYC, Intel Xeon).", "relaxation of the lowest candidates by B3LYP-D4 in C-PCM water, in PySCF, 4 runs (2 to 9 atoms): 12 to 87 s each on 4 vCPUs (AMD EPYC, Intel Xeon).", "vibrations by B3LYP-D4 in C-PCM water, in PySCF, 4 runs (2 to 9 atoms): 7 to 126 s each on 4 vCPUs (AMD EPYC).", "search by a learned potential (OrbMol-v2) plus a model of solvation, 3 runs (2 to 9 atoms): 11 to 198 s each on 4 vCPUs (AMD EPYC, Intel Xeon).", "def2-TZVPD single points in PySCF, in four functionals in SMD water, and in ωB97M-V also in C-PCM and a vacuum, 5 runs (2 to 15 atoms): 11 to 336 s each on 4 vCPUs (AMD EPYC)."]}